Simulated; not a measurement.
{"material": "amorphous In₅₅Si₂₆W₁₉ oxide", "family": "amorphous oxide semiconductors", "design": {"base": "In", "second": "Si", "second_percent": 26, "third": "W", "third_percent": 19, "fourth": null, "fourth_percent": 0}, "nominal_atomic_percent": {"In": 18.87, "O": 65.69, "Si": 8.92, "W": 6.52}, "method": "One cell of this glass, which learned potentials quenched from the melt and DFT then relaxed. One cell's values scatter about the glass's. Springs kept the hot anions from pairing. So fast a quench leaves more disorder than a real glass has, and the composition may really crystallise or unmix. VASP then calculated the cells in r²SCAN+rVV10 at one k-point, without spin. A cell counts as relaxed if no force is over 0.15 eV/Å. A learned potential proposes how the ions follow a strain or a field, and directions in which it slides are pinned. That can leave one cell's modulus a fifth too high. The moduli are Voigt's averages, an upper bound. Neighbours are counted within 1.32 times the cation's usual distance to its three nearest anions, and their means are over the cations. The mean bond length averages each kind of bond's median. The formation energy is from the elements' crystals and molecules, whose runs had their own cutoff and k-meshes, with no correction. The electrons' responses are plain r²SCAN's. The spectrum is of independent electrons on a finer mesh, with the empty bands raised by HSE06's shift. Tauc's line is fitted where α is 30,000 to 200,000 per cm, and no gap is given where it ends well below the cells' lowest transitions. The index is at 633 nm, from ε∞ in a finite field, with that spectrum's dispersion.", "check_against_measurements": {"summary": "Against measurements on dense films and bulk glasses of oxides and oxynitrides, this method's mean error, and its root-mean-square error in a change, were: density 1% low and 5% (45 cases); Young's modulus 18% low and 21% (29 cases); index 1% high and 3% (34 cases); dielectric constant κ 3% low and 37% (76 cases); Tauc gap 13% low and 23% (31 cases, and 1 with no value). Over amorphous materials of all sorts, they were 1% high and 2% for 50 bond lengths, and 1% high and 13% for 53 coordination numbers. No formation energy or thermal conductivity was compared.", "properties": {"density": {"bar": "met", "least_change_taken_as_resolved": "12%"}, "Young's modulus": {"bar": "missed, with an error in a change of 21% (23% among films), against a bar of 11% and 64% for predicting no change", "least_change_taken_as_resolved": "26%"}, "refractive index": {"bar": "missed, with an error in a change of 4.1% among films, against a bar of 3.5% and 19% for predicting no change", "least_change_taken_as_resolved": "7%"}, "dielectric constant κ": {"bar": "missed, with an error in a change of 37% (45% among films), against a bar of 15% and 90% for predicting no change", "least_change_taken_as_resolved": "57%"}, "mean bond length": {"bar": "missed, with an error in a change of 2.7% among films, against a bar of 2% and 22% for predicting no change", "least_change_taken_as_resolved": "4%"}, "mean coordination number": {"bar": "missed, with an error in a change of 13% (15% among films), against a bar of 10% and 69% for predicting no change", "least_change_taken_as_resolved": "17%"}}}, "atoms_in_the_cell": {"In": 20, "O": 66, "Si": 9, "W": 6}, "density_g_per_cm3": 5.7, "youngs_modulus_gpa": 85.107, "mean_coordination": 5.114, "mean_bond_length_angstrom": 1.995, "formation_energy_ev_per_atom": -2.223, "static_dielectric_constant": 10.639, "refractive_index": 1.885, "tauc_gap_ev": 4.015, "bulk_modulus_gpa": 66.426, "shear_modulus_gpa": 33.078, "electronic_dielectric_constant": 3.429, "hse06_gap_between_levels_at_gamma_ev": 3.583, "failures": [], "structure_from_the_learned_potential": {"cubic_cell_side_angstrom": 11.144, "positions_angstrom": {"In": [[7.588, 7.197, 0.67], [6.038, 6.588, 6.454], [10.881, 9.6, 0.533], [6.836, 9.783, 6.322], [8.253, 5.561, 4.248], [2.845, 5.522, 9.531], [5.349, 8.318, 9.034], [9.73, 2.673, 10.511], [7.124, 1.524, 8.503], [8.215, 11.135, 1.048], [4.667, 1.638, 6.325], [10.279, 10.668, 5.505], [3.914, 3.826, 0.576], [8.862, 4.588, 7.355], [5.467, 10.563, 3.466], [11.079, 8.08, 4.007], [10.57, 1.967, 2.467], [1.493, 6.409, 1.712], [7.255, 3.899, 1.627], [2.164, 8.888, 8.991]], "O": [[9.709, 9.799, 3.74], [3.813, 2.946, 4.738], [0.036, 5.392, 0.338], [2.76, 0.7, 5.451], [10.553, 8.464, 6.128], [0.461, 8.204, 1.907], [6.15, 11.084, 1.495], [0.949, 9.868, 10.15], [2.017, 5.299, 7.541], [11.08, 0.515, 7.023], [1.438, 4.069, 5.069], [7.208, 3.72, 8.75], [5.639, 2.626, 1.203], [9.732, 6.454, 7.93], [2.954, 5.72, 0.497], [7.129, 5.243, 10.919], [7.031, 9.336, 4.106], [0.464, 1.994, 10.958], [0.741, 6.176, 3.69], [0.902, 6.857, 9.426], [7.013, 1.164, 10.629], [3.865, 9.235, 4.11], [8.225, 8.983, 1.76], [7.38, 5.124, 6.055], [7.13, 8.508, 10.093], [10.887, 3.907, 2.98], [3.855, 0.683, 2.858], [6.215, 6.222, 8.585], [2.39, 3.525, 10.087], [9.253, 1.528, 8.854], [4.179, 5.512, 5.889], [8.277, 0.127, 5.972], [10.078, 5.119, 5.276], [5.158, 4.851, 2.184], [4.302, 1.023, 10.932], [7.961, 7.907, 6.461], [5.371, 8.447, 6.98], [5.605, 7.628, 1.477], [4.99, 1.15, 8.377], [9.632, 1.385, 4.291], [9.018, 7.445, 3.81], [7.852, 5.735, 2.218], [10.191, 0.167, 1.535], [0.449, 2.622, 8.425], [1.203, 9.761, 4.627], [2.73, 3.124, 2.141], [6.852, 1.051, 3.824], [4.813, 4.451, 9.902], [6.756, 2.158, 6.406], [2.41, 1.023, 9.206], [8.799, 2.501, 1.185], [9.364, 8.945, 8.396], [3.267, 6.817, 3.027], [9.497, 2.731, 6.633], [7.864, 3.409, 3.936], [9.789, 4.478, 9.431], [1.168, 1.388, 3.528], [2.625, 9.27, 6.929], [3.546, 7.389, 9.176], [9.06, 10.23, 10.541], [4.005, 10.029, 9.371], [5.975, 6.708, 4.226], [9.496, 7.35, 10.76], [7.215, 10.465, 8.433], [5.095, 10.884, 5.61], [3.466, 3.097, 7.27]], "Si": [[8.213, 9.549, 9.356], [10.387, 1.798, 7.653], [0.141, 4.753, 4.273], [5.741, 1.174, 0.49], [1.456, 2.265, 9.689], [9.422, 7.888, 7.157], [8.407, 8.881, 3.383], [6.337, 4.894, 9.517], [3.925, 0.495, 9.424]], "W": [[2.85, 4.418, 6.267], [7.958, 1.845, 4.935], [4.979, 6.535, 2.752], [10.526, 6.112, 9.999], [2.841, 1.98, 3.49], [2.836, 10.037, 5.349]]}}, "structure_relaxed_by_dft": {"cubic_cell_side_angstrom": 11.11, "positions_angstrom": {"In": [[7.564, 7.184, 0.66], [6.004, 6.565, 6.441], [10.792, 9.506, 0.546], [6.84, 9.752, 6.281], [8.202, 5.566, 4.245], [2.841, 5.499, 9.491], [5.321, 8.318, 9.008], [9.636, 2.679, 10.462], [7.091, 1.511, 8.461], [8.195, 0.024, 1.065], [4.646, 1.633, 6.308], [10.324, 10.679, 5.44], [3.895, 3.807, 0.583], [8.848, 4.571, 7.32], [5.464, 10.513, 3.423], [11.089, 8.047, 4.016], [10.575, 1.963, 2.398], [1.462, 6.324, 1.726], [7.228, 3.895, 1.645], [2.127, 8.854, 8.976]], "O": [[9.715, 9.766, 3.727], [3.806, 2.973, 4.748], [0.028, 5.348, 0.318], [2.761, 0.72, 5.434], [10.565, 8.438, 6.114], [0.449, 8.131, 1.913], [6.118, 11.026, 1.456], [0.956, 9.831, 10.185], [1.947, 5.253, 7.522], [11.085, 0.513, 7.003], [1.413, 3.988, 5.06], [7.183, 3.694, 8.708], [5.618, 2.612, 1.229], [9.712, 6.449, 7.923], [2.94, 5.71, 0.489], [7.133, 5.219, 10.879], [7.032, 9.304, 4.085], [0.415, 2.019, 10.95], [0.765, 6.131, 3.732], [0.899, 6.86, 9.398], [6.979, 1.186, 10.583], [3.895, 9.169, 4.077], [8.234, 8.961, 1.744], [7.338, 5.087, 6.049], [7.11, 8.48, 10.056], [10.848, 3.901, 2.957], [3.857, 0.711, 2.858], [6.194, 6.209, 8.564], [2.37, 3.512, 10.074], [9.218, 1.499, 8.816], [4.117, 5.553, 5.882], [8.297, 0.125, 5.938], [10.03, 5.082, 5.284], [5.145, 4.854, 2.163], [4.262, 1.05, 10.901], [7.96, 7.871, 6.428], [5.367, 8.437, 6.953], [5.58, 7.64, 1.462], [4.952, 1.124, 8.347], [9.632, 1.401, 4.251], [9.024, 7.416, 3.809], [7.821, 5.744, 2.213], [10.175, 0.14, 1.547], [0.429, 2.631, 8.405], [1.25, 9.743, 4.602], [2.696, 3.138, 2.152], [6.871, 1.02, 3.778], [4.805, 4.43, 9.887], [6.734, 2.115, 6.371], [2.364, 1.02, 9.18], [8.75, 2.474, 1.193], [9.343, 8.94, 8.366], [3.243, 6.785, 3.023], [9.46, 2.699, 6.593], [7.826, 3.412, 3.911], [9.732, 4.473, 9.39], [1.154, 1.366, 3.526], [2.641, 9.264, 6.92], [3.529, 7.36, 9.111], [9.018, 10.23, 10.512], [3.972, 9.993, 9.381], [5.969, 6.692, 4.222], [9.491, 7.367, 10.75], [7.177, 10.431, 8.393], [5.066, 10.841, 5.568], [3.506, 3.132, 7.29]], "Si": [[8.186, 9.533, 9.327], [10.357, 1.782, 7.627], [0.129, 4.713, 4.28], [5.709, 1.177, 0.483], [1.421, 2.262, 9.679], [9.418, 7.88, 7.133], [8.416, 8.85, 3.369], [6.326, 4.872, 9.485], [3.879, 0.495, 9.404]], "W": [[2.831, 4.4, 6.25], [7.957, 1.839, 4.905], [4.96, 6.538, 2.742], [10.484, 6.109, 9.954], [2.822, 1.988, 3.507], [2.895, 10.009, 5.333]]}}, "run_times": ["melt and quench on the learned potential PET-MAD-S 1.6 (with VASP's single points, to correct its pressure), 6 runs (96 to 101 atoms): 3,456 to 5,032 s each on 16 vCPUs (AMD EPYC).", "r²SCAN+rVV10 relaxation in VASP, 6 runs (96 to 101 atoms): 501 to 4,022 s each on 16 vCPUs (AMD EPYC, Intel Xeon).", "r²SCAN response to a field in VASP, 4 runs (96 to 101 atoms): 1,204 to 3,341 s each on 16 vCPUs (AMD EPYC, Intel Xeon).", "r²SCAN+rVV10 force constants in VASP, 4 runs (96 to 101 atoms): 832 to 1,239 s each on 16 vCPUs (AMD EPYC).", "r²SCAN+rVV10 elastic constants in VASP, 6 runs (96 to 101 atoms): 1,565 to 1,987 s each on 16 vCPUs (AMD EPYC).", "HSE06 levels in VASP, 4 runs (96 to 101 atoms): 316 to 395 s each on 16 vCPUs (AMD EPYC).", "r²SCAN optical spectrum in VASP, 4 runs (96 to 101 atoms): 1,097 to 2,611 s each on 16 vCPUs (AMD EPYC, Intel Xeon).", "r²SCAN response to a field in VASP (again, by damped steps, as the Born charges had missed their sum rule) (97 atoms): 6,365 s on 16 vCPUs (AMD EPYC)."]}